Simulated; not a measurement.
{"film": "amorphous In–Ga–Zn oxide (In:Ga:Zn = 2:1:1)", "defect": "one added H", "method": "Plane-wave PAW DFT in VASP 6.6.1, with the potentials In_d, Ga_d_GW, Zn, O and H, at 450 eV, in a periodic amorphous cell of about 72 metal atoms, made self-consistent at the one k-point (¼, ¼, ¼). Each run begins with a rough one in PBEsol, which in a charged cell gives a BRMIX warning, as it starts from neutral atoms. Every run is a single point at a structure that r²SCAN relaxed in our DFT code, in a cell that a learned potential had quenched. A defect's structure is a minimum from a search about one site. It needn't be the lowest there, nor its charge the stable one. The cell has one defect for about 100 O, and a uniform background cancels any charge. Its O are matched to the perfect film's by the least movement, which also names any vacant site, and a distance from the defect is from the nearest of that site and its H. r²SCAN and LAK are meta-GGAs, and HSE06 is a screened hybrid. A shift is a core electron's binding energy, as XPS sees it, less its element's mean in the perfect cell. An initial-state shift has no hole, and is that of the depth of r²SCAN's 1s level, for the metals too. A shift with the hole comes from the cost in total energy of taking an electron from one atom's O 1s, In 3d, Ga 2p or Zn 2p shell and out of the cell, while the valence electrons relax, without spin, and the atoms and the other core electrons are held. That cost less the 1s level's depth is set against its mean over eight O, or two atoms of that metal, drawn at random from the perfect cell, and the difference is added to the initial-state shift. A defect's cell is aligned with the perfect one on the levels of the half of the atoms that lie furthest from the defect. The atoms described are any hydroxyl's O, the nearest metal to any H on metal and, where electrons are trapped, the nearby metal or pair of metals whose spheres gain most s electrons in r²SCAN. Beside an H, those must also match the metals that hold the electrons in our DFT code. If that leaves no O or no metal, the most changed one is added, which is that within 4 Å whose 1s level the defect moves most, up or down. In, Ga and Zn count as bonded to O within 2.65, 2.35 and 2.5 Å, and to H within 2.45, 2.2 and 2.25, and H to O within 1.3.", "film's_making": "The film is modelled by 8 cubic, periodic and stoichiometric cells of 171 atoms, with no surface and no hydrogen of their own. A learned potential cooled each from a melt, at 10 K/ps from 1,900 to 700 K, at no pressure. r²SCAN relaxed the cells to zero pressure, though a cube keeps a shear stress of about 1 GPa, and aged them: it put a vacancy (neutral, and +2) or a proton at each O, or a hydride beside each metal atom, relaxed, undid that and relaxed again, and kept any form that was over 0.04 eV lower with no O–O or metal–metal bond. A wider search can still find lower ones. A sputtered or ALD film isn't made so, and its structure may differ.", "known_errors": "An initial-state shift can have the wrong sign beside a defect: in our first 450 or so defects, r²SCAN's hole added 0.4 to 1.0 eV at a hydroxyl, and took 0.3 to 1.0 eV from a metal with trapped electrons, 0.2 ± 0.1 from a hydride's metal and 0.1 ± 0.2 from an O beside a vacancy. Beside a charged defect that was alone, with no free carriers, the shifts would be roughly 0.2 eV higher for each positive charge and lower for each negative one, which can be 100% of them, and that isn't added. The few drawn atoms leave the zero of the shifts with a hole unsure by about 0.04 eV, or 8% of a shift of 0.5 eV. In five defects' cells, a cutoff of 600 eV or four k-points moved r²SCAN's shifts by at most 0.01 eV, or 2% of their mean size. Between gases, such shifts were within about 5% of those of PySCF with all electrons, though each metal had only two or three gases. No larger cell was tried, and no second code has repeated a film.", "lab_check": "Against hydroxyls' measured O 1s shifts in eight crystalline hydroxides and oxyhydroxides, r²SCAN's were 14% (0.16 eV) off on average, mostly too small, which passes our bar of 25%. LAK's and HSE06's were 12% off. In amorphous InGaZnO₄, ZnGa₂O₄ and ZnAl₂O₄, seven separations of O 1s from a metal's line, less the same in that metal's own oxide, were 92% (0.23 eV) off in r²SCAN, which misses that bar, though the sources themselves scatter by 0.1 to 0.3 eV. The shifts of metal–metal bonds in GaSe and InSe had the right sign and were 33% too small, but are too few for a test. No shift at a vacancy or a hydride was checked.", "series": "XPS shifts: added H atoms in amorphous In–Ga–Zn oxide (In:Ga:Zn = 2:1:1)", "cell": {"name": "cell 5, site 77", "atoms_with_no_defect": "In36 Ga18 Zn18 O99", "side_Å": 13.19, "film's_density_g/cm³": 6.1}, "charge": "−1", "hydrogen_is": "a hydroxyl", "atoms_within_4_Å_of_the_defect_or_described_below,_by_their_numbers_in_this_cell,_xyz_in_Å": "H 171: 0.00 0.00 0.00; O 125: 0.84 0.01 0.50; Ga 36: 0.97 -1.82 1.08; Zn 68: 0.74 1.66 1.65; O 99: -0.78 -2.24 0.86; O 101: 1.16 -0.42 -2.35; In 5: 2.32 0.83 -1.05; In 13: -2.30 1.51 -0.39; Zn 71: -2.45 -1.33 0.42; O 77: -0.69 2.64 0.76; In 26: -0.52 0.81 -2.69; O 158: -2.86 -0.65 -1.39; O 131: -3.03 0.44 1.28; O 97: -0.51 0.69 3.26; O 112: 1.03 2.36 -2.19; O 93: 1.91 -2.79 -0.14; O 85: 2.46 2.32 0.62; Zn 60: -0.31 3.35 -1.10; O 134: 1.69 -1.88 2.76; O 118: 3.75 -0.24 0.14; Zn 70: 0.47 -3.66 -1.32", "about_this_form": ["In r²SCAN this form's highest filled level lies over the conduction edge or within 0.3 eV of it, so in a larger cell the band may take its electrons.", "Its H is bonded as at charge +1, and metals nearby trap the two further electrons. Except in Ga-rich films with no In, such forms nearly always lie over their site's form at +1 in HSE06, even with the Fermi level at the conduction edge.", "The film doesn't go back once this defect is undone, so its changes include a lasting rearrangement."], "atoms": [{"line": "O 1s of atom 125", "is": "a hydroxyl's O", "neighbours_(and_how_many_O_each_metal_has)": "Ga at 1.93 Å (4 O), Zn at 2.01 Å (5 O), In at 2.30 Å (6 O); H at 0.974 Å", "from_the_defect_Å": 0.97, "in_the_perfect_film": "Ga at 1.82 Å (4 O), Zn at 1.88 Å (5 O), In at 2.10 Å (6 O)", "moved_from_there_Å": 0.15, "initial-state_shift_in_r²SCAN_eV": 1.68, "of_which_the_change_from_the_perfect_film_eV": 2.06, "shift_with_the_hole_eV": {"r²SCAN": 2.3, "LAK": 2.37, "HSE06": 2.29}}, {"line": "In 3d of atom 26", "is": "a metal with a share of the trapped electrons", "neighbours": "O at 2.10, 2.19, 2.20 and 2.24 Å; nearest metal In at 2.99 Å", "from_the_defect_Å": 2.86, "in_the_perfect_film": "O at 2.07, 2.16, 2.18, 2.19 and 2.20 Å; nearest metal Zn at 3.15 Å", "moved_from_there_Å": 0.15, "s_electrons_gained_in_r²SCAN": 0.12, "initial-state_shift_in_r²SCAN_eV": 0.27, "of_which_the_change_from_the_perfect_film_eV": -0.16, "shift_with_the_hole_eV": {"r²SCAN": -0.43, "LAK": -0.48, "HSE06": -0.48}}, {"line": "In 3d of atom 13", "is": "a metal with a share of the trapped electrons", "neighbours": "O at 2.11, 2.17, 2.28, 2.40 and 2.44 Å; nearest metal Zn at 2.81 Å", "from_the_defect_Å": 2.78, "in_the_perfect_film": "O at 2.10, 2.13, 2.17, 2.22, 2.27 and 2.37 Å; nearest metal Zn at 2.99 Å", "moved_from_there_Å": 0.85, "s_electrons_gained_in_r²SCAN": 0.09, "initial-state_shift_in_r²SCAN_eV": 0.61, "of_which_the_change_from_the_perfect_film_eV": 0.56, "shift_with_the_hole_eV": {"r²SCAN": -0.03, "LAK": -0.07, "HSE06": -0.08}}], "other_atoms_within_4_Å": {"columns": "the atom (and its neighbours), its distance from the defect in Å, its initial-state shift in r²SCAN, and the change in that from the perfect film, in eV", "rows": ["Ga 36 (4 O) 2.33 0.04 0.68", "Zn 68 (5 O) 2.45 0.27 0.37", "O 99 (InGaZn) 2.52 -0.35 0.13", "O 101 (In3) 2.65 -0.31 0.15", "In 5 (6 O) 2.68 0.02 0.44", "Zn 71 (4 O) 2.82 0.15 0.11", "O 77 (In2Zn2) 2.83 -0.05 -0.12", "O 158 (In3Zn) 3.25 0.01 -0.49", "O 131 (In2Zn2) 3.32 0.21 0.13", "O 97 (InGaZn2) 3.37 -0.05 0.13", "O 112 (In2GaZn) 3.38 0.17 -0.22", "O 93 (InGaZn2, was InGaZn) 3.39 0.05 0.43", "O 85 (In2Zn2) 3.43 0.23 0.34", "Zn 60 (4 O) 3.54 0.40 0.21", "O 134 (In2Ga) 3.74 0.26 0.27", "O 118 (In2Zn) 3.76 -0.02 0.23", "Zn 70 (4 O) 3.92 -0.12 0.17"]}, "initial-state_shifts_in_r²SCAN_of_the_cell's_98_O_other_than_a_hydroxyl's": {"mean_change_from_the_perfect_film_of_the_11_within_4_Å_eV": 0.09, "greatest_eV": {"here": 0.87, "at_the_same_sites_in_the_perfect_film": 0.77}, "number_over_+0.8_eV": {"here": 1, "at_the_same_sites_in_the_perfect_film": 0}}, "rough_addition_to_the_shifts_beside_the_defect_if_it_were_alone,_with_no_background_or_free_carriers,_as_a_point_charge_in_the_film's_calculated_static_permittivity_eV": -0.18, "mean_seconds_for_one_hole_on_16_vCPUs,_with_the_last_two_starting_from_r²SCAN's_orbitals": {"the start in PBEsol": 263, "r²SCAN": 439, "LAK": 668, "HSE06": 2834}, "run_times": ["r²SCAN ground state, with core levels and field gradients, in VASP, 2 runs (171 to 172 atoms): 664 to 950 s each on 16 vCPUs (AMD EPYC, Intel Xeon).", "single points with a core hole in r²SCAN, then LAK, then HSE06, in VASP, 3 runs (172 atoms): 3,256 to 5,050 s each on 16 vCPUs (AMD EPYC, Intel Xeon).", "LAK ground state, with core levels and field gradients, in VASP (172 atoms): 760 s on 16 vCPUs (Intel Xeon).", "HSE06 ground state, with core levels and field gradients, in VASP (172 atoms): 4,012 s on 16 vCPUs (AMD EPYC)."]}